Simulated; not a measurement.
{"formula": "GaAlN2", "space_group": "Pmc2_1", "property": "phonon-limited carrier mobility", "of": {"carriers": "electrons"}, "method": {"name": "Iterated Boltzmann equation with all phonons and electron–phonon matrix elements in PBEsol at the structure given, dipoles and quadrupoles included, on bands that our own script fitted to HSE06's, without spin–orbit coupling", "program": "ABINIT 10.8.3, and our DFT code for HSE06's bands", "known_error": "It leaves out defects, dopants and two-phonon scattering, and in our tests on ten mobilities it gave 0.7 to 3.2 times the measured value, and typically 1.7 times."}, "notes": ["The mobility is the ordered model's. Order can split the bands' edges, and scattering by disorder is left out, so the disordered alloy's may be several times lower.", "The conductivity mass is the harmonic mean over three axes.", "Values without an axis are means over directions.", "The acoustic phonons' share is that of the resistivity's mean over directions, on the coarser mesh of wavevectors.", "The remaining notes are on the crystal's structure and ground state.", "The gap in r²SCAN is typically 20 to 30% too narrow, by our tests."], "structure": {"cell": {"a": 3.145, "b": 5.438, "c": 5.093}, "sites": [["Ga", "2a", 0, 0.1683, 0], ["Al", "2b", 0.5, 0.3342, 0.4995], ["N", "2a", 0, 0.1734, 0.385], ["N", "2b", 0.5, 0.3404, 0.8712]], "relaxed_in": "r²SCAN", "starting_structure": "an ordered model of a disordered alloy, made by putting other elements into a structure from the Materials Project or the Crystallography Open Database and relaxing it with the learned potential PET-OMat"}, "values": {"drift_mobility_300K_cm2_per_V_s": 930, "drift_mobility_by_axis_300K_cm2_per_V_s": {"a": 1000, "b": 990, "c": 780}, "weighted_mobility_300K_cm2_per_V_s": 130, "diffusion_coefficient_300K_cm2_per_s": 24, "momentum_relaxation_time_300K_fs": 140, "acoustic_branches_share_of_resistance_to_nearest_5_percent": 30, "conductivity_mass_300K_in_electron_masses": 0.27, "conductivity_mass_by_axis_300K_in_electron_masses": {"a": 0.26, "b": 0.29, "c": 0.26}, "density_of_states_mass_of_all_valleys_300K_in_electron_masses": 0.26, "effective_density_of_states_300K_1e19_per_cm3": 0.34, "modelled_seebeck_coefficient_at_1e18_per_cm3_300K_microvolt_per_K": -290, "modelled_highest_power_factor_300K_microwatt_per_cm_K2": 16, "electronic_permittivity": 4.6, "static_permittivity": 8.8, "highest_phonon_energy_meV": 105}, "ground_state": {"method": "r²SCAN", "program": "our DFT code", "energy_above_hull_meV_per_atom": 3, "magnetic_order": "none"}, "notes_on_the_results": {"notes": ["The electrons lie in one valley at Γ.", "The permittivities are PBEsol's, with its gap widened by 1.36 eV, as much as HSE06 widens it between PBEsol's edges. 1/ε∞ − 1/ε₀, together with the polar phonons' energy, sets how strongly those of long wavelength scatter. At shorter wavelengths the scattering keeps more of PBEsol's own screening.", "The Seebeck coefficient and the power factor are from a model with these carriers alone, in which the conductivity is a power of the energy, fitted to the Boltzmann equation's solution. The power factor is the highest within the doping that the model covers, at about 5 × 10¹⁸ per cm³. The model leaves out scattering by dopants, screening by their carriers, and phonon drag. In our tests on 19 samples of seven crystals, within the doping that it covers, the model gave 0.3 to 1.4 times the measured Seebeck coefficients, and typically 0.8 times. It gave 1.2 to 6 times four measured power factors. Whether a crystal with so wide a gap can be doped that far isn't calculated. With a third as many wavevectors the power factor is 11% higher.", "With PBEsol's own bands (conductivity mass 0.26 mₑ) and electronic permittivity (5.1), the mobility would be about 1.2 times as high. With a third as many wavevectors for the carriers, the mobility is 9% higher, so a finer mesh would probably lower it further. That is for the mean. The coarser mesh gives 1,100 along a, 1,100 along b and 840 along c."]}, "run_times": {"this_property": ["ABINIT, PBEsol search for band valleys with its ground state (8 atoms): 3.1 min on 32 vCPUs (AMD EPYC).", "ABINIT, PBEsol DFPT electron–phonon coupling with its ground state and iterative Boltzmann mobilities (8 atoms, 45-point q-mesh, k-meshes up to 86×48×54 near the band edge): 82 min on 60 vCPUs (AMD EPYC)."]}}